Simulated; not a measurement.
{"material": "amorphous Sb₄₄Te₅₆", "family": "selector and phase-change alloys", "design": {"base": "Sb", "second": "Te", "second_percent": 56, "third": null, "third_percent": 0, "fourth": null, "fourth_percent": 0}, "nominal_atomic_percent": {"Sb": 44.0, "Te": 56.0}, "method": "One cell of this glass, which learned potentials quenched from the melt and DFT then relaxed. One cell's values scatter about the glass's. The melts were cooled under a load, which was chosen to bring six trial glasses near their measured densities. So fast a quench leaves more disorder than a real glass has, and the composition may really crystallise or unmix. VASP then calculated the cells in r²SCAN+rVV10 at one k-point, without spin. A learned potential proposes how the ions follow a strain or a field, and directions in which it slides are pinned. That can leave one cell's modulus a fifth too high. The moduli are Voigt's averages, an upper bound. Neighbours are counted within 0.4 Å of the sum of their covalent radii but not across four-membered rings, and their means are over the atoms. The mean bond length averages each kind of bond's median. The formation energy is from the elements' crystals and molecules, with no correction. The electrons' responses are plain r²SCAN's. The spectrum is of independent electrons on a finer mesh, with the empty bands raised by HSE06's shift. Tauc's line is fitted where α is 100,000 to 400,000 per cm. The index is at 1550 nm, from that spectrum alone. The index leaves out the defects' absorption, below the Tauc gap or under 0.25 eV in r²SCAN. A nearly gapless cell's index can be a fifth from the others'.", "check_against_measurements": {"summary": "Against measurements on chalcogenide films and glasses, this method's mean error, and its root-mean-square error in a change, were: density 3% low and 4% (32 cases, and 1 with no value); Young's modulus 14% low and 20% (32 cases); index 7% high and 11% (18 cases); dielectric constant κ 4% high and 24% (8 cases, and 2 with no value); Tauc gap 22% low and 29% (27 cases). Over amorphous materials of all sorts, they were 1% high and 2% for 50 bond lengths, and 1% high and 13% for 53 coordination numbers. Between like materials the Tauc gap did no better than predicting no change. There were too few cases to judge dielectric constant κ. No formation energy or thermal conductivity was compared.", "properties": {"density": {"bar": "met", "least_change_taken_as_resolved": "10%"}, "Young's modulus": {"bar": "missed, with an error in a change of 20%, against a bar of 13% and 44% for predicting no change", "least_change_taken_as_resolved": "22%"}, "refractive index": {"bar": "missed, with an error in a change of 11%, against a bar of 3.5% and 22% for predicting no change", "least_change_taken_as_resolved": "13%"}, "mean bond length": {"bar": "missed, with an error in a change of 2.7% among films, against a bar of 2% and 22% for predicting no change", "least_change_taken_as_resolved": "4%"}, "mean coordination number": {"bar": "missed, with an error in a change of 13% (15% among films), against a bar of 10% and 69% for predicting no change", "least_change_taken_as_resolved": "17%"}}, "failed": {"Tauc gap, between like materials": "an error in a change of 29%, against a bar of 9% and 24% for predicting no change"}}, "atoms_in_the_cell": {"Sb": 44, "Te": 56}, "density_g_per_cm3": 5.986, "youngs_modulus_gpa": 23.967, "mean_coordination": 2.68, "mean_bond_length_angstrom": 2.923, "formation_energy_ev_per_atom": 0.003, "refractive_index": 5.71, "tauc_gap_ev": 0.517, "bulk_modulus_gpa": 19.432, "shear_modulus_gpa": 9.258, "hse06_gap_between_levels_at_gamma_ev": 0.737, "failures": ["It gave no response to a field. The electrons didn't reach self-consistency."], "structure_from_the_learned_potential": {"cubic_cell_side_angstrom": 14.982, "positions_angstrom": {"Sb": [[0.164, 2.733, 2.769], [8.055, 0.594, 8.873], [8.637, 13.941, 4.755], [3.505, 3.726, 0.66], [3.785, 8.434, 12.5], [3.775, 3.424, 4.461], [6.313, 13.029, 3.086], [8.317, 10.307, 7.849], [11.443, 6.029, 2.028], [13.038, 0.18, 0.429], [13.666, 5.698, 9.721], [12.591, 10.863, 7.728], [0.299, 6.589, 5.059], [0.784, 0.856, 14.371], [7.864, 11.854, 0.366], [13.136, 1.474, 10.865], [6.135, 13.559, 13.811], [12.333, 12.233, 3.515], [10.6, 7.423, 9.999], [11.118, 6.314, 6.146], [2.925, 7.927, 5.255], [2.978, 6.468, 8.941], [14.537, 8.608, 3.063], [0.185, 13.959, 5.853], [9.31, 2.942, 5.98], [3.371, 1.043, 8.317], [10.151, 4.482, 12.914], [9.12, 13.574, 10.765], [13.435, 2.733, 6.906], [1.443, 13.114, 2.65], [2.592, 4.294, 12.112], [13.413, 9.395, 14.107], [4.39, 10.383, 8.445], [9.004, 1.407, 0.77], [8.267, 0.383, 12.951], [7.539, 7.25, 1.39], [5.26, 1.233, 6.031], [4.365, 10.158, 1.784], [11.02, 9.887, 0.718], [6.588, 2.586, 12.083], [6.874, 7.589, 4.935], [7.948, 9.647, 11.853], [0.732, 12.848, 10.032], [1.407, 11.354, 13.826]], "Te": [[11.719, 8.418, 3.564], [8.181, 9.439, 3.076], [1.933, 9.247, 7.636], [10.432, 10.321, 9.945], [6.963, 3.312, 7.53], [12.956, 14.898, 4.097], [5.764, 10.143, 5.877], [9.769, 2.411, 11.049], [4.146, 1.875, 13.516], [3.136, 11.55, 11.615], [10.034, 7.369, 14.823], [11.992, 14.671, 12.845], [12.502, 7.446, 12.231], [2.402, 10.684, 3.79], [4.535, 5.819, 6.32], [6.01, 0.205, 1.254], [7.949, 1.582, 3.865], [13.538, 13.879, 8.214], [2.322, 8.94, 0.13], [0.882, 0.928, 11.5], [14.283, 10.964, 5.302], [4.623, 5.808, 13.423], [11.248, 4.491, 8.43], [6.845, 13.747, 7.069], [0.522, 4.135, 8.28], [8.816, 5.47, 3.368], [1.005, 1.779, 5.714], [0.284, 3.571, 14.84], [4.657, 7.421, 2.632], [1.607, 5.19, 2.945], [5.287, 0.315, 10.319], [1.335, 6.948, 11.367], [14.072, 12.019, 1.194], [13.316, 12.097, 11.79], [4.222, 4.02, 9.809], [6.237, 9.31, 14.139], [14.6, 10.17, 10.0], [9.972, 13.587, 1.499], [8.556, 7.458, 7.476], [5.343, 7.976, 9.786], [2.74, 1.482, 2.377], [11.595, 2.7, 0.455], [4.086, 13.773, 4.625], [9.841, 11.282, 13.356], [8.419, 6.309, 11.435], [14.105, 6.988, 0.635], [13.121, 7.916, 7.394], [6.717, 12.095, 10.933], [10.16, 11.134, 5.911], [7.782, 3.933, 14.528], [10.458, 0.641, 7.153], [2.679, 13.224, 7.761], [13.334, 4.012, 12.051], [12.777, 4.26, 4.592], [3.117, 13.052, 0.354], [5.705, 4.005, 2.504]]}}, "structure_relaxed_by_dft": {"cubic_cell_side_angstrom": 15.137, "positions_angstrom": {"Sb": [[0.085, 2.464, 3.242], [8.125, 0.798, 9.048], [8.844, 14.104, 4.549], [3.467, 3.591, 0.74], [3.901, 8.391, 12.559], [3.779, 3.364, 4.634], [6.434, 13.232, 3.041], [8.364, 10.279, 7.841], [11.284, 6.097, 1.995], [13.34, 0.445, 0.273], [13.867, 5.816, 9.78], [12.6, 10.988, 7.687], [0.156, 6.603, 5.151], [0.886, 0.938, 14.17], [8.217, 12.058, 0.585], [13.028, 1.534, 10.929], [6.337, 13.678, 14.177], [12.559, 12.289, 3.458], [10.535, 7.494, 9.975], [11.118, 6.424, 6.107], [2.756, 7.961, 5.351], [2.973, 6.301, 9.032], [14.597, 8.593, 3.047], [0.162, 14.072, 5.925], [9.351, 3.139, 5.937], [3.534, 1.028, 8.442], [10.272, 4.71, 12.987], [9.201, 13.826, 10.969], [13.132, 2.715, 7.134], [1.413, 13.21, 2.588], [2.708, 4.293, 12.233], [13.731, 9.26, 14.204], [4.345, 10.332, 8.602], [9.234, 1.598, 0.797], [8.355, 0.368, 13.216], [7.488, 7.537, 1.224], [5.404, 1.056, 6.133], [4.328, 10.196, 1.755], [11.389, 10.01, 0.639], [6.729, 2.616, 12.4], [6.727, 7.693, 4.852], [8.428, 9.818, 12.274], [0.635, 13.006, 10.092], [1.448, 11.388, 13.954]], "Te": [[11.772, 8.373, 3.614], [8.119, 9.557, 3.115], [1.878, 9.191, 7.767], [10.471, 10.385, 9.963], [7.063, 3.38, 7.584], [13.01, 14.944, 4.133], [5.689, 10.177, 6.005], [9.832, 2.607, 11.186], [4.183, 1.831, 13.717], [3.073, 11.416, 11.654], [10.085, 7.654, 14.888], [12.192, 14.81, 12.98], [12.695, 7.667, 12.149], [2.308, 10.768, 3.741], [4.406, 5.873, 6.394], [6.183, 0.334, 1.298], [8.058, 1.651, 3.89], [13.679, 14.083, 8.259], [2.34, 8.953, 0.09], [0.711, 1.006, 11.334], [14.443, 11.022, 5.339], [4.652, 5.77, 13.715], [11.409, 4.683, 8.543], [7.134, 14.063, 7.114], [0.672, 4.47, 8.24], [8.819, 5.577, 3.382], [0.834, 1.782, 5.931], [0.653, 3.646, 14.872], [4.713, 7.441, 2.644], [1.52, 4.996, 3.23], [5.519, 0.27, 10.376], [1.472, 6.996, 11.616], [14.249, 12.245, 1.104], [13.455, 12.15, 11.767], [4.461, 4.031, 9.964], [6.412, 9.611, 14.394], [14.629, 10.309, 9.899], [10.222, 13.911, 1.692], [8.633, 7.387, 7.573], [5.455, 8.075, 9.927], [2.798, 1.375, 2.555], [11.805, 2.895, 0.267], [4.283, 13.701, 4.896], [10.28, 11.657, 13.642], [8.386, 6.431, 11.543], [14.237, 6.936, 0.686], [13.045, 8.052, 7.478], [6.981, 12.112, 11.22], [10.07, 11.175, 5.834], [7.94, 4.042, 14.708], [10.77, 0.939, 7.165], [2.642, 13.464, 7.728], [13.419, 4.077, 12.088], [12.666, 3.907, 4.603], [3.136, 13.14, 0.357], [5.726, 4.117, 2.88]]}}, "run_times": ["melt and quench on a learned NEP in LAMMPS, and an anneal on PET-MAD-S 1.6, 6 runs (100 atoms): 872 to 1,255 s each on 4 vCPUs (AMD EPYC, Intel Xeon).", "r²SCAN+rVV10 relaxation in VASP, 6 runs (100 atoms): 912 to 1,664 s each on 16 vCPUs (AMD EPYC, Intel Xeon).", "r²SCAN response to a field in VASP (100 atoms): 2,265 s on 16 vCPUs (Intel Xeon).", "r²SCAN+rVV10 force constants in VASP (100 atoms): 594 s on 16 vCPUs (Intel Xeon).", "r²SCAN+rVV10 elastic constants in VASP, 6 runs (100 atoms): 892 to 1,407 s each on 16 vCPUs (AMD EPYC, Intel Xeon).", "HSE06 levels in VASP, 4 runs (100 atoms): 155 to 217 s each on 16 vCPUs (AMD EPYC, Intel Xeon).", "r²SCAN optical spectrum in VASP, 4 runs (100 atoms): 414 to 1,736 s each on 16 vCPUs (AMD EPYC, Intel Xeon).", "r²SCAN response to a field in VASP, with no result, 3 runs: 61 to 6,497 s each on 16 vCPUs (AMD EPYC, Intel Xeon)."]}